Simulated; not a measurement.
{"title": "AsH₂C(CH₃)₃(g) → AsHC(CH₃)₃* + H*, at two bonded surface atoms (bare Ge and bare Ge) on otherwise H-covered Ge(110)", "sort": "dissociative adsorption", "process": "epitaxy on Ge from the vapour, or its doping, pretreatment or contamination", "equation": "AsH₂C(CH₃)₃(g) → AsHC(CH₃)₃* + H*", "surface": "H-covered Ge(110): unreconstructed. Each dangling bond bears H, except at the reacting site. The site is two bonded surface atoms (Ge and Ge), which are bare. What it costs to uncover a site isn't counted. In the equation, * marks a group on the surface.", "molecules": ["tert-butylarsine"], "series": [{"series": "dissociative adsorption, as the reaction changes (crystal: Ge; face: (110); cover of the other sites: H; at two bonded surface atoms (bare Ge and bare Ge))", "what_changes": "the reaction", "here": "AsH₂C(CH₃)₃(g) → AsHC(CH₃)₃* + H*"}, {"series": "dissociative adsorption, as the crystal changes (reaction: AsH₂C(CH₃)₃(g) → AsHC(CH₃)₃* + H*; face: (110); cover of the other sites: H; site: two bonded surface atoms)", "what_changes": "the crystal", "here": "Ge, at two bonded surface atoms (bare Ge and bare Ge)"}, {"series": "dissociative adsorption, as the face changes (reaction: AsH₂C(CH₃)₃(g) → AsHC(CH₃)₃* + H*; crystal: Ge; cover of the other sites: H)", "what_changes": "the face", "here": "(110), at two bonded surface atoms (bare Ge and bare Ge)"}], "method": {"slab": "The slab has 5 atomic layers, and was built at the bulk's r²SCAN+rVV10 lattice constants. Its lowest layer is held, as is the underside's ending of H. The top's reconstruction and cover were chosen, and weren't tested against others. For this record DFT relaxed all but the 24 held atoms of the slab's 82 (Ge₆₀H₂₂), in a periodic cell of 12.00 by 11.31 Å at 90° (1.36 nm²) that is 27.5 Å high.", "dft": "Plane-wave PAW DFT in our DFT code, with a cutoff of 510 eV (around which the plane waves fade out), a 2×2 mesh of k-points shifted from Γ by 0.5 and 0.5 of a step, Gaussian smearing of 0.02 eV and a dipole correction. Each gas is one molecule in a box, at the same cutoff. Structures were converged on r²SCAN+rVV10's own forces, to 0.03 eV/Å unless a doubt says otherwise, by our optimiser, in which a learned potential only chooses the next point. Each energy is then a single point with a search for lower electronic states, magnetic ones included. The values in HSE06-D3(BJ), rev-vdW-DF2 and RPBE are such single points on r²SCAN+rVV10's structures, and not those methods' own minima or saddles. RPBE has no dispersion term, so can put a state that dispersion binds, as it does a large adsorbed molecule, far too high.", "search": "Paths were searched with the potential PET-MAD (PET-MAD-S 1.6, learned from r²SCAN without spin), with D3(BJ) added. From 2 choices of reacting atoms it relaxed 112 poses with the bonds half made, tried to climb from 16 of them to saddles, and drove the bonds from 10 other starts, and found 23 paths, repeats included. 5 of the lowest paths were then tried in DFT. The record gives one that runs downhill from the gas if there is one, and otherwise the lowest, preferring those without side reactions. Each saddle has a negative curvature in DFT, and was followed down on both sides. A lower path, or another reaction altogether, may exist. Any barrier between the gas and the path's start wasn't searched for in DFT.", "clusters": "A value “on a cluster” is the slab's in HSE06-D3(BJ), plus the named method's less HSE06-D3(BJ)'s on C4H23AsGe6, which is cut from each structure around the reacting atoms, with H on its 10 cut bonds. A gas is its own cluster. Those runs are our DFT code's, all-electron and scalar-relativistic, with the functionals in x2c-TZVPPall with added diffuse functions, and with no counterpoise correction. Whatever the cluster leaves out, such as most of a molecule's binding by dispersion, stays the hybrid's. As a test of the cut, the change from r²SCAN+rVV10 to HSE06-D3(BJ) in the barrier differs by 0.03 eV between cluster and slab, or 4% of that value.", "zero_point_terms": "They are harmonic, from the vibrations of 12 atoms at and around the reacting bonds, with all the others held. Each is for r²SCAN+rVV10's own states, and needn't suit a method whose value is between others. None is given for a value whose free molecule isn't wholly among those atoms.", "warnings": "The optimiser's points go through the program's interface for dynamics, which can warn of a trajectory's energy whenever the search jumps to an unrelated structure. A real change of electronic state at a given structure shows against its single point, and is then listed as a doubt."}, "known_errors": ["This sort of step missed our check against measurements. Against 3 measured activation energies of hydrides' and HCl's sticking on Si(001) and Ge(001), with zero-point terms added and the lowest of our mechanisms for each, r²SCAN+rVV10 was off by 0.33 eV on average (98% of their mean size), and too low in each. On the same structures the error was 0.26 eV (77%) in HSE06-D3(BJ), 0.21 eV (62%) in rev-vdW-DF2, 0.19 eV (57%) in RPBE. An apparent activation energy of sticking is only a rough measure of the saddle's energy from the gas.", "In 94 random steps of this kind, a second search with two to four times the tries found a path more than 0.1 eV lower, or one with no barrier, in 6, where barriers averaged 1.0 eV. Six slower ones hadn't ended, and neither search can find a mechanism that wasn't among its routes.", "On our structures, mostly of non-metals, VASP's single points repeated 133 of r²SCAN+rVV10's barriers to 0.008 eV on average (1% of their mean size), and 159 reaction energies to 0.012 eV (1%). A finer k-mesh moved such values by under 0.01 eV on average (under 1%), and by 0.17 eV at most.", "Energies are electronic ones, extrapolated to no smearing, with no zero-point, thermal or entropy terms and no spin–orbit coupling. They hold for this slab and coverage, and the slab's size wasn't varied for this case."], "reacting_bonds": {"site_and_mechanism": "AsHC(CH₃)₃ goes to a surface Ge atom and H to the other", "bonds_to_form": ["As83–Ge8", "H97–Ge4"], "bonds_to_break": ["As83–H97"]}, "outcome": "One saddle was found on the path.", "values": [{"quantity": "barrier", "definition": "The energy of the saddle less that of the adsorbed complex. The path itself starts 0.14 eV above the latter, and no barrier between those two was calculated.", "eV": {"r²SCAN+rVV10": 0.71, "HSE06-D3(BJ)": 0.84, "rev-vdW-DF2": 0.73, "RPBE": 0.67, "ωB97M-V on a cluster": 1.11}, "agreement": "The slab's 3 methods with dispersion span 0.13 eV, or 18% of r²SCAN+rVV10's value.", "zero_point_term_to_add_eV": {"r²SCAN+rVV10": -0.1}}, {"quantity": "saddle's energy from the gas", "definition": "The energy of the saddle less that of the reactants apart. It's negative where the saddle lies below the gas's level.", "eV": {"r²SCAN+rVV10": -0.38, "HSE06-D3(BJ)": -0.47, "rev-vdW-DF2": -0.12, "RPBE": 0.64, "ωB97M-V on a cluster": -0.08}, "agreement": "The slab's 3 methods with dispersion agree on the sign, and span 0.35 eV, or 92% of r²SCAN+rVV10's value. RPBE, without dispersion, has the opposite sign to r²SCAN+rVV10."}, {"quantity": "reverse barrier", "definition": "The energy of the saddle less that of the path's end.", "eV": {"r²SCAN+rVV10": 1.26, "HSE06-D3(BJ)": 1.32, "rev-vdW-DF2": 1.12, "RPBE": 1.07, "ωB97M-V on a cluster": 1.64}, "agreement": "The slab's 3 methods with dispersion span 0.20 eV, or 16% of r²SCAN+rVV10's value.", "zero_point_term_to_add_eV": {"r²SCAN+rVV10": -0.08}}, {"quantity": "adsorption energy", "definition": "The energy of the adsorbed complex less that of the reactants apart. It's negative where the gas binds, before it reacts. Only places near the reacting sites were searched.", "eV": {"r²SCAN+rVV10": -1.09, "HSE06-D3(BJ)": -1.32, "rev-vdW-DF2": -0.85, "RPBE": -0.04, "ωB97M-V on a cluster": -1.19}, "agreement": "The slab's 3 methods with dispersion agree on the sign, and span 0.47 eV, or 43% of r²SCAN+rVV10's value. RPBE, without dispersion, has the same sign as r²SCAN+rVV10."}, {"quantity": "reaction energy", "definition": "The energy of the path's end less that of the reactants apart. It's negative where the step releases energy. The product is the minimum in which this path ends, and may not be the lowest.", "eV": {"r²SCAN+rVV10": -1.64, "HSE06-D3(BJ)": -1.79, "rev-vdW-DF2": -1.24, "RPBE": -0.43, "ωB97M-V on a cluster": -1.72}, "agreement": "The slab's 3 methods with dispersion agree on the sign, and span 0.55 eV, or 34% of r²SCAN+rVV10's value. RPBE, without dispersion, has the same sign as r²SCAN+rVV10."}, {"quantity": "reaction energy to the lowest product found", "definition": "The same equation's energy, to the lowest product of a separate search over sites and conformers, which a learned potential proposed and DFT relaxed. No path to that product was calculated. This case's series take this value. Its route or site, before it relaxed: AsHC(CH₃)₃ goes to a surface Ge atom and H to the other. In it Ge4 is bonded to H97, Ge16, Ge7 and Ge8; Ge8 is bonded to Ge4, Ge5, As83 and Ge20; As83 is bonded to H98, C84 and Ge8; H97 is bonded to Ge4.", "eV": {"r²SCAN+rVV10": -2.0, "HSE06-D3(BJ)": -2.18, "rev-vdW-DF2": -1.58, "RPBE": -0.78}, "agreement": "The slab's 3 methods with dispersion agree on the sign, and span 0.60 eV, or 30% of r²SCAN+rVV10's value. RPBE, without dispersion, has the same sign as r²SCAN+rVV10."}], "rate_constants": {"about": "log₁₀ of rates in s⁻¹ over one saddle at one site, by harmonic transition-state theory. Each takes its method's energies, and r²SCAN+rVV10's quantum vibrations of the atoms that the zero-point terms cover, with those under 50 cm⁻¹ raised to that. The spread is that of the methods with dispersion. It isn't the whole error, since tunnelling, other paths, anharmonic motion and the other atoms' entropy are left out. None is given where a barrier is too low for the theory, or from a molecule that the method binds by under 3kT. They haven't been checked against measurements, and aren't rates of growth or etching.", "tables": [{"of": "From the adsorbed complex over the saddle. The molecule can desorb instead, so this doesn't rank gases by how readily they react.", "rates": [{"celsius": 300, "log10_per_second": {"r²SCAN+rVV10": 7.2, "HSE06-D3(BJ)": 6.1, "rev-vdW-DF2": 7.1, "RPBE": null, "ωB97M-V on a cluster": 3.7}, "spread_in_decades": 3.5}, {"celsius": 400, "log10_per_second": {"r²SCAN+rVV10": 8.1, "HSE06-D3(BJ)": 7.1, "rev-vdW-DF2": 8.0, "RPBE": null, "ωB97M-V on a cluster": 5.1}, "spread_in_decades": 3.0}, {"celsius": 500, "log10_per_second": {"r²SCAN+rVV10": 8.7, "HSE06-D3(BJ)": 7.9, "rev-vdW-DF2": 8.6, "RPBE": null, "ωB97M-V on a cluster": 6.1}, "spread_in_decades": 2.6}]}, {"of": "Backwards from the path's end over the saddle.", "rates": [{"celsius": 300, "log10_per_second": {"r²SCAN+rVV10": 2.4, "HSE06-D3(BJ)": 1.9, "rev-vdW-DF2": 3.6, "RPBE": 4.0, "ωB97M-V on a cluster": -0.9}, "spread_in_decades": 4.5}, {"celsius": 400, "log10_per_second": {"r²SCAN+rVV10": 4.0, "HSE06-D3(BJ)": 3.5, "rev-vdW-DF2": 5.0, "RPBE": 5.4, "ωB97M-V on a cluster": 1.1}, "spread_in_decades": 3.9}, {"celsius": 500, "log10_per_second": {"r²SCAN+rVV10": 5.1, "HSE06-D3(BJ)": 4.8, "rev-vdW-DF2": 6.1, "RPBE": 6.4, "ωB97M-V on a cluster": 2.7}, "spread_in_decades": 3.4}]}]}, "states": {"about": "All of these are r²SCAN+rVV10's, unless a key names another method. An atom's number is its place in the cell, and a bonded neighbour is any atom within about 1.3 times the sum of the covalent radii, which at a saddle can be a mere contact. Energies count from the surface before the step, with any arriving gas far away. An imaginary wavenumber is from DFT's curvature along a direction that the optimiser's model gave, so its size is a lower limit. Stiff vibrations are the harmonic ones above 1300 cm⁻¹, of the atoms around the reacting bonds alone. Bader's charges are left out where their basins were doubtful, and on a slab with covalent bonds between like atoms, where their signs can mislead. Löwdin's are on another scale, and are too positive by the electrons that their orbitals miss, as their mean shows. A slab's gap and edges are those of the whole thin slab at its k-points, surface states and underside included, so they aren't the material's own. Those points omit Γ, so they can overstate even the slab's gap, and serve only to compare states. Where a molecule has no bound empty level, its LUMO is a state of its box. The dipole is the whole cell's, and is positive where its positive end is on top.", "in_order": [{"state": "the surface before the step", "is": "a minimum", "stiff_vibrations_per_cm": [2015, 2043], "bonded_neighbours_Å": {"Ge4": "Ge8 2.43, Ge7 2.43, Ge16 2.43", "Ge8": "Ge4 2.43, Ge5 2.50, Ge20 2.57"}, "loewdin_charges_e": {"Ge4": 0.18, "Ge8": -0.08, "mean of all atoms": 0.03}, "gap_eV": {"r²SCAN+rVV10": 0.98, "HSE06-D3(BJ)": 1.33}, "band_edges_from_the_vacuum_eV": {"r²SCAN+rVV10": {"highest_filled": -5.0, "lowest_empty": -4.02}, "HSE06-D3(BJ)": {"highest_filled": -5.14, "lowest_empty": -3.81}}, "dipole_e_Å": -0.06}, {"state": "the arriving gas", "is": "a molecule of AsC₄H₁₁", "lengths_Å": {"As83–H97": 1.52}, "stiff_vibrations_per_cm": [2159, 2173], "bonded_neighbours_Å": {"As83": "H98 1.52, H97 1.52, C84 2.01", "H97": "As83 1.52"}, "loewdin_charges_e": {"As83": 0.2, "H97": 0.0, "mean of all atoms": 0.03}, "homo_lumo_gap_eV": {"r²SCAN+rVV10": 5.76, "HSE06-D3(BJ)": 5.99}}, {"state": "the adsorbed complex", "is": "a minimum off the path, the lowest that was found with the gas whole, which may lie at another site", "energy_eV": -1.09, "lengths_Å": {"As83–H97": 1.5, "As83–Ge4": 2.52, "As83–Ge8": 3.7}, "stiff_vibrations_per_cm": [1973, 2012, 2211, 2246], "bonded_neighbours_Å": {"Ge4": "Ge7 2.46, Ge16 2.47, Ge8 2.49, As83 2.52", "Ge8": "Ge4 2.49, Ge20 2.49, Ge5 2.50", "As83": "H97 1.50, H98 1.51, C84 1.99, Ge4 2.52", "H97": "As83 1.50"}, "loewdin_charges_e": {"Ge4": 0.06, "Ge8": -0.17, "As83": 0.51, "H97": 0.03, "mean of all atoms": 0.03}, "gap_eV": {"r²SCAN+rVV10": 1.97, "HSE06-D3(BJ)": 2.33}, "dipole_e_Å": 0.7, "other_bonds_since_the_reactants": "Ge4–As83 formed"}, {"state": "the path's start", "is": "a minimum", "energy_eV": -0.95, "lengths_Å": {"As83–Ge8": 2.6, "H97–Ge4": 3.32, "As83–H97": 1.51}}, {"state": "the saddle", "is": "a saddle", "energy_eV": -0.38, "lengths_Å": {"As83–Ge8": 2.48, "H97–Ge4": 1.93, "As83–H97": 1.74}, "angles_deg": {"H97–As83–Ge8": 79, "As83–H97–Ge4": 118}, "imaginary_wavenumber_per_cm": 663, "stiff_vibrations_per_cm": [2002, 2018, 2215], "bonded_neighbours_Å": {"Ge4": "H97 1.93, Ge7 2.47, Ge16 2.48, Ge8 2.48", "Ge8": "Ge20 2.43, Ge5 2.44, Ge4 2.48, As83 2.48", "As83": "H98 1.51, H97 1.74, C84 2.04, Ge8 2.48", "H97": "As83 1.74, Ge4 1.93"}, "loewdin_charges_e": {"Ge4": -0.12, "Ge8": 0.04, "As83": 0.31, "H97": 0.04, "mean of all atoms": 0.03}, "gap_eV": {"r²SCAN+rVV10": 1.87, "HSE06-D3(BJ)": 2.25}, "dipole_e_Å": 0.5}, {"state": "the path's end", "is": "a minimum", "energy_eV": -1.64, "lengths_Å": {"As83–Ge8": 2.47, "H97–Ge4": 1.54, "As83–H97": 3.35}, "stiff_vibrations_per_cm": [2029, 2040, 2043, 2160], "bonded_neighbours_Å": {"Ge4": "H97 1.54, Ge16 2.42, Ge7 2.44, Ge8 2.45", "Ge8": "Ge5 2.45, Ge4 2.45, Ge20 2.49, As83 2.47", "As83": "H98 1.52, C84 2.02, Ge8 2.47", "H97": "Ge4 1.54"}, "loewdin_charges_e": {"Ge4": 0.08, "Ge8": 0.04, "As83": 0.17, "H97": -0.03, "mean of all atoms": 0.03}, "gap_eV": {"r²SCAN+rVV10": 2.04, "HSE06-D3(BJ)": 2.42}, "dipole_e_Å": 0.18}]}, "structures": {"about": "Positions in Å of the reacting groups and the atoms that hold them, with the vacuum along +z. The slab is periodic in its plane, so two bonded atoms may be printed a cell apart. The minima and saddles are r²SCAN+rVV10's.", "the path's start": "Ge4 1.94 3.92 15.59; Ge5 6.00 4.26 15.17; Ge7 0.10 5.56 15.19; Ge8 3.84 5.42 15.02; Ge16 2.00 2.90 13.31; Ge20 3.98 7.10 13.23; As83 3.68 6.36 17.44; C84 4.46 7.48 18.94; C85 3.86 6.93 20.23; H86 4.24 7.53 21.07; H87 2.77 7.00 20.24; H88 4.14 5.89 20.40; C89 5.96 7.29 18.91; H90 6.41 7.84 19.74; H91 6.24 6.23 19.02; H92 6.41 7.66 17.98; C93 4.06 8.93 18.73; H94 4.42 9.32 17.78; H95 2.98 9.07 18.78; H96 4.51 9.53 19.53; H97 3.78 5.02 18.13; H98 2.20 6.58 17.68", "the saddle": "Ge4 1.97 4.03 15.44; Ge5 5.99 4.27 15.17; Ge7 0.07 5.58 15.17; Ge8 3.91 5.53 15.04; Ge16 1.99 2.83 13.28; Ge20 4.00 7.14 13.22; As83 3.43 5.99 17.44; C84 4.41 6.96 18.94; C85 3.90 6.35 20.24; H86 4.38 6.86 21.08; H87 2.82 6.48 20.35; H88 4.13 5.29 20.31; C89 5.90 6.71 18.75; H90 6.45 7.16 19.58; H91 6.13 5.64 18.74; H92 6.26 7.14 17.82; C93 4.07 8.44 18.85; H94 4.37 8.87 17.89; H95 3.00 8.62 18.99; H96 4.61 8.98 19.63; H97 2.60 4.47 17.22; H98 2.19 6.84 17.36", "the path's end": "Ge4 2.00 4.20 15.14; Ge5 6.00 4.26 15.23; Ge7 0.01 5.61 15.17; Ge8 3.98 5.63 15.35; Ge16 2.00 2.80 13.17; Ge20 3.99 7.08 13.33; As83 3.38 5.96 17.73; C84 4.53 7.25 18.77; C85 4.23 6.90 20.23; H86 4.82 7.56 20.89; H87 3.18 7.04 20.48; H88 4.51 5.87 20.47; C89 5.99 6.97 18.45; H90 6.64 7.57 19.09; H91 6.24 5.92 18.61; H92 6.22 7.22 17.42; C93 4.15 8.70 18.51; H94 4.25 8.96 17.46; H95 3.12 8.91 18.81; H96 4.81 9.37 19.08; H97 1.93 3.27 16.37; H98 2.25 6.93 17.42"}, "run_times": ["relaxations with the learned potential PET-MAD and D3(BJ) (82 atoms): 18 s on 8 vCPUs (Intel Xeon).", "search for the step's paths with the learned potential PET-MAD and D3(BJ) (98 atoms): 1,445 s on 16 vCPUs (AMD EPYC).", "r²SCAN+rVV10 relaxation in our DFT code, with the learned potential PET-MAD choosing the steps, 7 runs (82 to 98 atoms): 78 to 140 s each on 16 vCPUs (AMD EPYC).", "r²SCAN+rVV10 single point in our DFT code, with a search for lower electronic states, 10 runs (82 to 98 atoms): 129 to 323 s each on 16 vCPUs (AMD EPYC, AMD EPYC 9755, Intel Xeon).", "r²SCAN+rVV10 relaxation of a molecule in our DFT code, with the learned potential PET-MAD choosing the steps (16 atoms): 36 s on 8 vCPUs (AMD EPYC).", "r²SCAN+rVV10 single point of a molecule in our DFT code, with a search for lower electronic states (16 atoms): 24 s on 8 vCPUs (AMD EPYC).", "r²SCAN+rVV10 search for saddles and their ends in our DFT code, with the learned potential PET-MAD choosing the steps (98 atoms): 6,352 s on 16 vCPUs (Intel Xeon).", "search for the lowest product with the learned potential PET-MAD and D3(BJ) (98 atoms): 238 s on 16 vCPUs (Intel Xeon).", "rev-vdW-DF2 single point in our DFT code, with a search for lower electronic states, 2 runs (82 to 98 atoms): 98 to 182 s each on 16 vCPUs (AMD EPYC).", "RPBE single point in our DFT code, with a search for lower electronic states, 2 runs (82 to 98 atoms): 82 to 160 s each on 16 vCPUs (AMD EPYC, Intel Xeon).", "HSE06-D3(BJ) single point in our DFT code, with a search for lower electronic states (98 atoms): 905 s on 16 vCPUs (AMD EPYC).", "ωB97M-V single point in our DFT code, with a search for lower electronic states (98 atoms): 2,733 s on 16 vCPUs (AMD EPYC).", "rev-vdW-DF2 single point of a molecule in our DFT code, with a search for lower electronic states (16 atoms): 18 s on 8 vCPUs (AMD EPYC).", "RPBE single point of a molecule in our DFT code, with a search for lower electronic states (16 atoms): 15 s on 8 vCPUs (AMD EPYC).", "HSE06-D3(BJ) single point of a molecule in our DFT code, with a search for lower electronic states (16 atoms): 27 s on 8 vCPUs (AMD EPYC).", "HSE06-D3(BJ) single point in our DFT code, with a search for lower electronic states (82 atoms): 23 s on one H200.", "rev-vdW-DF2 single points on 3 structures in our DFT code, with a search for lower electronic states (98 atoms): 269 s on 16 vCPUs (AMD EPYC).", "RPBE single points on 3 structures in our DFT code, with a search for lower electronic states (98 atoms): 756 s on 16 vCPUs (Intel Xeon).", "HSE06-D3(BJ) single points on 3 structures in our DFT code, with a search for lower electronic states (98 atoms): 88 s on one H100.", "r²SCAN+rVV10 force constants by finite differences in our DFT code, 4 runs (82 to 98 atoms): 974 to 1,440 s each on 16 vCPUs (AMD EPYC, Intel Xeon).", "r²SCAN+rVV10 force constants by finite differences in our DFT code (16 atoms): 74 s on 8 vCPUs (AMD EPYC).", "single points of a molecule or a capped cluster in HSE06-D3(BJ), ωB97M-V, r²SCAN+rVV10, in a triple-zeta basis, in our DFT code, 5 runs (16 to 34 atoms): 13 to 298 s each on 8 vCPUs (AMD EPYC, Intel Xeon)."]}